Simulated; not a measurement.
{"formula": "Gd2ZnSb4", "space_group": "P-4m2", "property": "orbital make-up of the electronic states", "method": {"name": "r²SCAN+rVV10, with Löwdin's projections of the states", "program": "our DFT code", "known_error": "In our tests on 61 crystals, our DFT code and VASP agreed within 0.05 eV on a centre and 1 point on a share nine times in ten, but another choice of orbitals often changes a share by 10 to 60% of itself, and typically moves a centre by 0.1 eV, or by 0.3 for an early metal's d and 0.7 for a metal's p."}, "notes": ["Our DFT code projects the states on free atoms' orbitals, made orthogonal by Löwdin's method, and our own script averages over energy, so counts and shares are approximate.", "A shell's centre is the mean energy of the middle 80% of its filled states, over all its element's atoms, and its marks are the means around their 10% and 90% points. Its count includes its share of the bonds, so a formally empty shell has one too.", "In our tests against measurement (in arXiv:1505.05245 and arXiv:2007.11150), r²SCAN put the d states of Zn and Cd 1.6 to 3.2 eV too high.", "r²SCAN puts Gd's filled 4f states about 3 eV too high, and its empty ones too low.", "Energies are from the Fermi level, and states are counted down to −12 eV, or −17 for Gd 5d, Zn 3d, Sb 5s and Sb 5p. A shell may have gaps between its marks, so its centre is a mean and needn't be a level. Weight in a distant band can pull a mark far out, and the centre too.", "Densities of states are of both spins, and are converged to about 5%, except beside narrow peaks and in dips. Those at the Fermi level are averaged over about 0.1 eV, so beside a steep edge they take in its tail.", "The rest of the states lies in shells that aren't named, such as most elements' outer s, or in no orbital, as between the atoms. Most metals' empty p shells aren't projected on, so their neighbours' counts and shares take in part of that weight.", "The d shell of Gd is wide enough to take in part of the neighbours' states, so its weight in the filled states and at the Fermi level can be too high.", "These states are calculated without spin–orbit coupling, which would split Gd 4f and Sb 5p."], "caution": "The crystal's structure or ground state is in some doubt; see the notes after the results.", "values": {"filled_shells": {"Gd 5d": {"electrons_per_atom": 2.2, "centre_eV": -2.76, "lower_mark_eV": null, "upper_mark_eV": -0.8}, "Gd 4f": {"electrons_per_atom": 7.1, "centre_eV": -5.55, "lower_mark_eV": -5.6, "upper_mark_eV": -5.5}, "Zn 3d": {"electrons_per_atom": 9.9, "centre_eV": -7.71, "lower_mark_eV": -8.0, "upper_mark_eV": -7.5}, "Sb 5s": {"electrons_per_atom": 1.6, "centre_eV": -9.31, "lower_mark_eV": -11.2, "upper_mark_eV": -5.1}, "Sb 5p": {"electrons_per_atom": 3.6, "centre_eV": -2.69, "lower_mark_eV": -6.0, "upper_mark_eV": -0.8}}, "states_at_the_fermi_level_per_eV_per_atom": 0.3, "mean_states_per_eV_per_atom_in_ranges_from_the_fermi_level": {"−1.5 to 0 eV": 0.51, "−0.3 to 0 eV": 0.33, "0 to 0.3 eV": 0.25, "0 to 1.5 eV": 0.59}, "shares_at_the_fermi_level_percent": {"Sb 5p": 68, "Gd 5d": 18, "Gd 4f": 5, "Sb 5s": 4, "Zn 3d": 1, "the rest": 5}, "states_at_the_fermi_level_per_eV_per_atom_of_its_element": {"Gd 5d": 0.19, "Gd 4f": 0.054, "Zn 3d": 0.011, "Sb 5s": 0.024, "Sb 5p": 0.36}}, "structure": {"cell": {"a": 4.299, "c": 9.934}, "sites": [["Gd", "2g", 0, 0.5, 0.2507], ["Zn", "1a", 0, 0, 0], ["Sb", "1c", 0.5, 0.5, 0.5], ["Sb", "1d", 0, 0, 0.5], ["Sb", "2g", 0, 0.5, 0.8452]], "relaxed_in": "r²SCAN+rVV10", "starting_structure": "a calculated one, made by putting other elements into a structure from the Materials Project or the Crystallography Open Database and relaxing it with the learned potential PET-OMat"}, "ground_state": {"method": "r²SCAN+rVV10", "program": "our DFT code", "energy_above_hull_meV_per_atom": 0, "magnetic_order": "antiferromagnetic"}, "notes_on_the_results": {"notes": ["Part of Gd 5d lies far down, among the s bands, which pull its lower mark down to −8.6 eV, so that isn't given as a value.", "Within 1.5 eV of the Fermi level the density of states, per eV and atom and averaged over about 0.1 eV, is highest (6.48) at the upper end of that range. Within 1.5 eV of the Fermi level it is lowest (0.16) at +0.35 eV.", "The remaining notes are on the crystal's structure and ground state.", "r²SCAN+rVV10 can choose the wrong magnetic order in a metal."]}, "run_times": {"this_property": ["Our DFT code, r²SCAN+rVV10 single point with density of states (28 atoms, 4×4×4 k-mesh, 448-point k-mesh for the density of states, spin-polarised): 7.9 min on 16 vCPUs (Intel Xeon)."]}}